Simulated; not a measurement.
{"formula": "Nb3Mn", "space_group": "Fm-3m", "property": "orbital make-up of the electronic states", "method": {"name": "r²SCAN, with Löwdin's projections of the states", "program": "our DFT code", "known_error": "In our tests on 61 crystals, our DFT code and VASP agreed within 0.05 eV on a centre and 1 point on a share nine times in ten, but another choice of orbitals often changes a share by 10 to 60% of itself, and typically moves a centre by 0.1 eV, or by 0.3 for an early metal's d and 0.7 for a metal's p."}, "notes": ["Our DFT code projects the states on free atoms' orbitals, made orthogonal by Löwdin's method, and our own script averages over energy, so counts and shares are approximate.", "A shell's centre is the mean energy of the middle 80% of its filled states, over all its element's atoms, and its marks are the means around their 10% and 90% points. Its count includes its share of the bonds, so a formally empty shell has one too.", "Energies are from the Fermi level, and states are counted down to −12 eV, or −17 for Nb 4d. A shell may have gaps between its marks, so its centre is a mean and needn't be a level. Weight in a distant band can pull a mark far out, and the centre too.", "Densities of states are of both spins, and are converged to about 5%, except beside narrow peaks and in dips. Those at the Fermi level are averaged over about 0.1 eV, so beside a steep edge they take in its tail.", "The rest of the states lies in shells that aren't named, such as most elements' outer s, or in no orbital, as between the atoms. Most metals' empty p shells aren't projected on, so their neighbours' counts and shares take in part of that weight.", "The remaining notes are on the crystal's structure and ground state.", "r²SCAN can give a metal moments that are too large, or that the real one lacks, and can choose the wrong order."], "caution": "The crystal's structure or ground state is in some doubt; see the notes after the results.", "values": {"filled_shells": {"Nb 4d": {"electrons_per_atom": 4.3, "centre_eV": -1.85, "lower_mark_eV": -3.7, "upper_mark_eV": -0.4}, "Mn 3d": {"electrons_per_atom": 5.6, "centre_eV": -2.25, "lower_mark_eV": -3.5, "upper_mark_eV": -0.5}}, "states_at_the_fermi_level_per_eV_per_atom": 0.98, "mean_states_per_eV_per_atom_in_ranges_from_the_fermi_level": {"−1.5 to 0 eV": 1.39, "−0.3 to 0 eV": 1.3, "0 to 0.3 eV": 0.71, "0 to 1.5 eV": 0.8}, "shares_at_the_fermi_level_percent": {"Nb 4d": 59, "Mn 3d": 26, "the rest": 16}, "states_at_the_fermi_level_per_eV_per_atom_of_its_element": {"Nb 4d": 0.77, "Mn 3d": 1.01}}, "structure": {"cell": {"a": 6.442}, "sites": [["Nb", "4a", 0, 0, 0], ["Nb", "8c", 0.25, 0.25, 0.25], ["Mn", "4b", 0.5, 0.5, 0.5]], "relaxed_in": "r²SCAN", "starting_structure": "a calculated one from the Alexandria database"}, "ground_state": {"method": "r²SCAN", "program": "our DFT code", "energy_above_hull_meV_per_atom": 82, "magnetic_order": "antiferromagnetic"}, "notes_on_the_results": {"notes": ["Within 1.5 eV of the Fermi level the density of states, per eV and atom and averaged over about 0.1 eV, is highest (1.78) at −1.35 eV. Within 1.5 eV of the Fermi level it is lowest (0.57) at +1.15 eV.", "The remaining notes are on the crystal's structure and ground state.", "In its magnetic order, a distortion strains the crystal by up to 1.2%, which is averaged out in the structure that is given."]}, "run_times": {"this_property": ["Our DFT code, r²SCAN single point with density of states (8 atoms, 384 k-points, 2,250-point k-mesh for the density of states, spin-polarised): 11 s on 16 vCPUs (AMD EPYC)."]}}